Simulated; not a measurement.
{"formula": "AlVO4", "space_group": "P-1", "property": "core-level shift in X-ray photoemission", "of": {"line": "O 1s", "reference": "IrO₂, in space group 136"}, "method": {"name": "r²SCAN without spin–orbit coupling, with a core electron taken out of one atom in a supercell of 72 atoms, and the valence electrons relaxed (ΔSCF). Our own script subtracts the reference crystal's result", "program": "VASP 6.6.1, with our DFT code and pydefect 0.10.1 for a charged supercell's images", "known_error": "In our tests on 16 lines of oxides with a gap, 11 shifts were 0.4 to 1.5 eV above the measured ones, by 1.1 on average, and the others, which were Ti's and those of the narrow-gap Bi₂O₂Se, were up to 0.8 below them."}, "notes": ["The hole leaves the supercell charged. The screening part includes a correction of +0.59 eV for its periodic images, with the electrons' permittivity of 3.6 to 3.7 that our DFT code gives in r²SCAN.", "Counted from the valence band's top, as the known error's measurements of such crystals are too, a shift tells as much of that top as of the atom's charge. Counted from the Fermi level, as most spectra are, the line would lie higher by up to that top's real distance from the conduction band. The top is r²SCAN's, whose error differs between kinds of state, so a small shift between two crystals with unlike tops may be the functional's.", "The sites of O are numbered as the structure lists them, and a value without a site is the mean over its atoms.", "A positive shift is a higher binding energy than the reference's. The initial-state part is from the level's depth in the ground state, and the screening part is positive where the hole is screened less well than in the reference. Satellites, vibrations and surfaces are left out.", "The level's depth is from the crystal's own cell, and the screening part from two runs of the supercell with the same settings, with the hole and without. There the hole's atom is a species of its own, and the others may have softer PAW files.", "The reference was calculated at its measured structure.", "The remaining notes are on the crystal's structure and ground state.", "In our tests on thirteen oxides of pentavalent V, the gap in r²SCAN was from 13% narrower than the measured one to 30% wider, and more often wider."], "structure": {"cell": {"a": 6.523, "b": 7.744, "c": 9.119, "alpha": 96.2, "beta": 107.21, "gamma": 101.43}, "sites": [["Al", "2i", 0.0372, 0.1926, 0.4924], ["Al", "2i", 0.251, 0.8004, 0.0918], ["Al", "2i", 0.4609, 0.383, 0.7102], ["V", "2i", 0.0029, 0.4963, 0.7553], ["V", "2i", 0.196, 0.1003, 0.8439], ["V", "2i", 0.4832, 0.1997, 0.3751], ["O", "2i", 0.0425, 0.2006, 0.9255], ["O", "2i", 0.0493, 0.0233, 0.6427], ["O", "2i", 0.0493, 0.349, 0.3521], ["O", "2i", 0.1553, 0.3685, 0.6741], ["O", "2i", 0.1594, 0.5977, 0.9319], ["O", "2i", 0.2486, 0.6354, 0.2365], ["O", "2i", 0.2528, 0.7971, 0.5326], ["O", "2i", 0.2578, 0.9351, 0.9343], ["O", "2i", 0.3546, 0.2267, 0.5239], ["O", "2i", 0.3583, 0.0093, 0.2461], ["O", "2i", 0.4563, 0.2428, 0.8612], ["O", "2i", 0.4778, 0.3818, 0.2851]], "relaxed_in": "r²SCAN", "starting_structure": "a calculated one from the Materials Project"}, "values": {"binding_energy_from_the_valence_band_top_eV": 528.33, "binding_energy_shift_eV": -1.67, "initial_state_part_eV": -3.36, "screening_part_eV": 1.69, "binding_energy_from_the_valence_band_top_by_site_eV": {"O1": 528.14, "O2": 528.49, "O3": 528.3, "O4": 528.61, "O5": 528.18, "O6": 528.4, "O7": 528.11, "O8": 528.39, "O9": 528.5, "O10": 528.03, "O11": 528.63, "O12": 528.13}, "binding_energy_shift_by_site_eV": {"O1": -1.86, "O2": -1.51, "O3": -1.7, "O4": -1.39, "O5": -1.82, "O6": -1.6, "O7": -1.89, "O8": -1.61, "O9": -1.5, "O10": -1.97, "O11": -1.37, "O12": -1.87}, "initial_state_part_by_site_eV": {"O1": -3.39, "O2": -3.33, "O3": -3.27, "O4": -3.3, "O5": -3.34, "O6": -3.45, "O7": -3.46, "O8": -3.15, "O9": -3.39, "O10": -3.51, "O11": -3.24, "O12": -3.55}, "screening_part_by_site_eV": {"O1": 1.53, "O2": 1.82, "O3": 1.57, "O4": 1.91, "O5": 1.52, "O6": 1.85, "O7": 1.57, "O8": 1.54, "O9": 1.89, "O10": 1.54, "O11": 1.87, "O12": 1.68}, "counted_from": "the valence band's top", "reference_counted_from": "the Fermi level"}, "ground_state": {"method": "r²SCAN", "program": "our DFT code", "energy_above_hull_meV_per_atom": 0, "magnetic_order": "none"}, "run_times": {"this_property": ["Our DFT code, r²SCAN DFPT permittivity and Born charges with their ground state (36 atoms, 24 k-points): 3.9 min on 16 vCPUs (Intel Xeon).", "pydefect, image-charge correction: 2 s on 4 vCPUs (Intel Xeon).", "Its runs, timed or not, include those on its reference."]}}